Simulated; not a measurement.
{"title": "On amorphous SiO₂ with 1.4 free OH per nm², TiF₄ converts the oxide: one Si atom leaves with F ligands, and the rest of the reagent stays", "sort": "conversion", "process": "A model of a step in thermal atomic layer etching. Materials and reagents are varied systematically, so this pair needn't be a known or workable etch.", "surface": "amorphous SiO₂ with 1.4 free OH per nm². The reacting atom is one of the top Si atoms, chosen for its low coordination. It starts with 4 O as neighbours.", "notation": "Each energy is that of its equation's right side less the left, so it's negative where energy is released. What isn't in square brackets is a gas.", "series": [{"series": "On oxides, TiF₄ converts the oxide: a metal atom leaves with F ligands, and the rest of the reagent stays", "what_changes": "the surface", "here": "amorphous SiO₂ with 1.4 free OH per nm²"}, {"series": "On amorphous SiO₂ with 1.4 free OH per nm², a reagent converts the oxide: one Si atom leaves with F ligands, and the rest of the reagent stays", "what_changes": "the reagent", "here": "TiF₄"}], "method": {"slab": "The slab was cut from a glass that the learned potential PET-MAD-S 1.6 quenched from the melt, and that r²SCAN+rVV10 relaxed to zero stress. Its lower part is held, and the cut bonds there are capped with H or OH. That potential chose which silanols to condense, and annealed the top, and r²SCAN+rVV10 then chose among several forms. For this record DFT relaxed all but the 34 held atoms of the slab's 95 (Si₂₉H₈O₅₈), in a periodic cell of 12.05 by 12.04 Å at 91° (1.45 nm²) that is 30 Å high.", "dft": "Plane-wave PAW DFT in our DFT code, with a cutoff of 570 eV (around which the plane waves fade out), the Γ point alone, Gaussian smearing of 0.02 eV and a dipole correction. Each gas is one molecule in a box, at the same cutoff. Structures were converged on r²SCAN+rVV10's own forces, to 0.03 eV/Å unless a doubt says otherwise, by our optimiser, in which a learned potential only chooses the next point. Each energy is then a single point with a search for lower electronic states, magnetic ones included. The values in HSE06-D3(BJ), rev-vdW-DF2, RPBE and ωB97M-V are such single points on r²SCAN+rVV10's structures, and not those methods' own minima or saddles. RPBE has no dispersion term, so can put a state that dispersion binds, as it does a large adsorbed molecule, far too high.", "search": "Each changed surface was searched with the potential PET-MAD-S 1.6, learned from r²SCAN without spin, with D3(BJ) added, in 432 relaxations from random starts, short hot dynamics, ligands placed anew and hops of anions. Only forms in which every ligand is whole and bonded to some metal atom or the new centre, and no other metal atom has moved by over 1.6 Å, were counted. None was counted in which a bridge between two other Si has opened. Those counts include a deeper search, from new starts and with more moves of anions, for the surface with 1 Ti in place of its Si atom. Molecules' shapes and spins were searched with the learned potential OrbMol-v2. DFT relaxed the lowest one or few of each, and its own lowest is given. A lower form may exist."}, "known_errors": ["This sort of step hasn't been checked against measurements on surfaces.", "A search with twice the effort and another seed led DFT to a form of one of the changed surfaces over 0.1 eV lower in 11 of 46 repeated cases (by up to 1.33 eV). Those repeats were made without any deeper search. On halides, slabs with 1.5 to 2.1 times the atoms changed 12 cases' energies by 0.076 eV on average (2.1% of their mean size), and by at most 0.22. VASP, on the same structures and where it found the same total moments, changed 26 cases' energies by 0.035 eV on average (1.3% of their mean size), and by at most 0.18. A finer k-mesh changed 24 cases' energies by 0.007 eV on average (0.2% of their mean size), and by at most 0.08.", "With two or more ligands on the atom, one search alone can miss a far lower form. ", "Molecules and crystals passed our check of the changes between like cases, against measured or tabulated enthalpies, which include the vibrations that these energies lack. r²SCAN+rVV10's mean errors, with their shares of the enthalpies' mean size, were 0.17 eV (5%) for 19 sublimations of halides, 0.10 eV (9%) for 13 gaseous dimers and adducts, 0.31 eV (33%) for 9 gas reactions that each exchange two to four F for Cl (half of it from InF₃ alone) and 0.33 eV (35%) for 4 reactions that form gaseous acetylacetonates. In the first two groups its values mostly lie above the enthalpies. On r²SCAN+rVV10's structures the four shares were 4, 8, 50 and 52% in HSE06-D3(BJ); 11, 10, 39 and 46% in rev-vdW-DF2; 43, 42, 41 and 53% in RPBE; 4, 5, 35 and 24% in ωB97M-V.", "Energies are electronic ones, extrapolated to no smearing, with no zero-point, thermal or entropy terms and no spin–orbit coupling. They hold for this slab and coverage, and the slab's size wasn't varied for this case.", "These are differences between minima. No barrier was calculated, nor any decomposition of the ligands, and each gas is the one written molecule, though some would condense or form larger ones.", "A conversion counts from the free reagent and the bare surface, so it includes the binding of all that stays. The merely adsorbed reagent may lie far lower, so a negative value doesn't show that the oxide is etched."], "doubts": ["This is one patch of 1.5 nm² of one glass, whose sites differ from each other and from other patches'. It has strained small rings, and hollows about 5 Å deep. Its two silanols are a vicinal pair, with no hydrogen bond. One top Si is strongly flattened, and may be unusually reactive.", "The reacting Si is in a strained three-membered ring, so it's probably more reactive than most of a silica surface."], "values": [{"quantity": "energy of the conversion", "definition": "[the starting surface] + TiF₄ → [the surface with 1 Ti in place of its Si atom] + SiF₄", "eV": {"r²SCAN+rVV10": -0.4, "HSE06-D3(BJ)": -0.46, "rev-vdW-DF2": -0.27, "RPBE": -0.16, "ωB97M-V": -0.36}, "agreement": "The 4 methods with dispersion agree on the sign, and span 0.19 eV, or 48% of r²SCAN+rVV10's value. RPBE, without dispersion, has the same sign as r²SCAN+rVV10."}], "states": {"about": "All of these are r²SCAN+rVV10's, unless a key names another method. An atom's number is its place in the cell, and a bonded neighbour is any atom within about 1.3 times the sum of the covalent radii. A slab's gap and edges are those of the whole thin slab at its k-points, surface states and underside included, so they aren't the material's own. Where a molecule has no bound empty level, its LUMO is a state of its box. The dipole is the whole cell's, and is positive where its positive end is on top. Numbers differ from state to state. Positions are those of the reacting atom, its ligands and their bonded neighbours, or of the atoms around a vacancy, with the vacuum along +z.", "each": [{"state": "the starting surface", "formula": "Si₂₉H₈O₅₈", "bonded_neighbours_Å": {"Si79": "O94 1.62, O70 1.62, O68 1.65, O80 1.67"}, "bonds_that_tie_it_to_the_surface_Å": {"Si79": [1.62, 1.65, 1.67]}, "bader_charges_e": {"Si79": 3.34}, "gap_eV": {"r²SCAN+rVV10": 5.78, "HSE06-D3(BJ)": 6.88}, "band_edges_from_the_vacuum_eV": {"r²SCAN+rVV10": {"highest_filled": -7.85, "lowest_empty": -2.07}, "HSE06-D3(BJ)": {"highest_filled": -8.77, "lowest_empty": -1.89}}, "dipole_e_Å": -0.31, "positions_Å": "O68 11.74 6.12 13.35; O70 9.80 6.16 15.10; Si79 11.40 6.35 14.95; O80 12.15 7.78 15.38; O94 12.05 5.18 15.87"}, {"state": "TiF₄", "formula": "TiF₄", "bonded_neighbours_Å": {"Ti1": "F4 1.75, F5 1.75, F3 1.75, F2 1.75"}, "bader_charges_e": {"Ti1": 2.42, "F5": -0.61}}, {"state": "the surface with 1 Ti in place of its Si atom", "formula": "TiSi₂₈H₈O₅₈", "other_starts_relaxed_by_dft_lie_higher_by_eV": [0.06], "bonded_neighbours_Å": {"Ti95": "O93 1.79, O70 1.83, O68 1.83, O79 1.87"}, "bonds_that_tie_it_to_the_surface_Å": {"Ti95": [1.83, 1.83, 1.87]}, "bader_charges_e": {"Ti95": 2.32}, "gap_eV": {"r²SCAN+rVV10": 4.59, "HSE06-D3(BJ)": 6.02}, "band_edges_from_the_vacuum_eV": {"r²SCAN+rVV10": {"highest_filled": -7.99, "lowest_empty": -3.4}, "HSE06-D3(BJ)": {"highest_filled": -8.92, "lowest_empty": -2.9}}, "dipole_e_Å": -0.42, "positions_Å": "O68 11.72 6.13 13.35; O70 9.50 6.07 15.24; O79 12.27 7.89 15.54; O93 12.10 5.03 16.00; Ti95 11.29 6.36 15.11"}, {"state": "SiF₄", "formula": "SiF₄", "bonded_neighbours_Å": {"Si1": "F4 1.56, F5 1.56, F2 1.56, F3 1.56"}, "bader_charges_e": {"Si1": 3.4, "F2": -0.85, "F3": -0.85, "F4": -0.85, "F5": -0.85}, "homo_lumo_gap_eV": {"r²SCAN+rVV10": 10.56, "HSE06-D3(BJ)": 11.58}, "positions_Å": "Si1 8.21 7.91 8.07; F2 9.23 9.08 8.27; F3 8.54 7.17 6.73; F4 8.32 6.91 9.26; F5 6.77 8.48 8.00"}]}, "run_times": ["r²SCAN+rVV10 relaxation in our DFT code, with the learned potential PET-MAD choosing the steps, 3 runs (95 atoms): 56 to 79 s each on 16 vCPUs (AMD EPYC, Intel Xeon).", "r²SCAN+rVV10 single point in our DFT code, with a search for lower electronic states, 3 runs (95 atoms): 76 to 130 s each on 16 vCPUs (AMD EPYC).", "search for low forms with the learned potential PET-MAD and D3(BJ), 5 runs (95 to 98 atoms): 1,427 to 6,068 s each on 16 vCPUs (AMD EPYC, Intel Xeon).", "rev-vdW-DF2 single point in our DFT code, with a search for lower electronic states, 2 runs (95 atoms): 65 to 82 s each on 16 vCPUs (AMD EPYC, AMD EPYC 9755).", "RPBE single point in our DFT code, with a search for lower electronic states, 2 runs (95 atoms): 34 to 37 s each on 16 vCPUs (AMD EPYC, AMD EPYC 9755).", "HSE06-D3(BJ) single point in our DFT code, with a search for lower electronic states (95 atoms): 17 s on one H200.", "ωB97M-V single point in our DFT code, with a search for lower electronic states (95 atoms): 24 s on one H200.", "search for a molecule's low forms with the learned potential OrbMol-v2, 2 runs (5 atoms): 13 to 18 s each on 8 vCPUs (AMD EPYC, Intel Xeon).", "r²SCAN+rVV10 relaxation of a molecule in our DFT code, with the learned potential OrbMol-v2 choosing the steps, 2 runs (5 atoms): 15 to 35 s each on 16 vCPUs (AMD EPYC).", "r²SCAN+rVV10 single point of a molecule in our DFT code, with a search for lower electronic states, 2 runs (5 atoms): 31 to 60 s each on 8 vCPUs (AMD EPYC).", "rev-vdW-DF2 single point of a molecule in our DFT code, with a search for lower electronic states, 2 runs (5 atoms): 24 to 32 s each on 8 vCPUs (AMD EPYC).", "RPBE single point of a molecule in our DFT code, with a search for lower electronic states, 2 runs (5 atoms): 10 to 19 s each on 8 vCPUs (AMD EPYC).", "HSE06-D3(BJ) single point of a molecule in our DFT code, with a search for lower electronic states (5 atoms): 11 s on one H200.", "ωB97M-V single point of a molecule in our DFT code, with a search for lower electronic states (5 atoms): 10 s on one H200.", "HSE06-D3(BJ) single point in our DFT code, with a search for lower electronic states (95 atoms): 18 s on one H100.", "ωB97M-V single point in our DFT code, with a search for lower electronic states (95 atoms): 27 s on one H100.", "HSE06-D3(BJ) single point of a molecule in our DFT code, with a search for lower electronic states (5 atoms): 26 s on 8 vCPUs (AMD EPYC).", "ωB97M-V single point of a molecule in our DFT code, with a search for lower electronic states (5 atoms): 57 s on 8 vCPUs (AMD EPYC)."]}